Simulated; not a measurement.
{"formula": "La4Zn3Si5", "space_group": "P-6m2", "property": "electric field gradients and quadrupole couplings", "method": {"name": "r²SCAN", "program": "dft", "known_error": "In our tests on 74 crystals, 83 quadrupole couplings of various elements lay typically 10% from the measured ones, and within 25% four times in five, though small ones can be far off."}, "notes": ["The gradients are for atoms at rest. Vzz is the tensor's principal value of largest size. A coupling is the size of eQVzz/h, for the isotope's tabulated quadrupole moment Q (Stone, IAEA, INDC(NDS)-0833, 2021). A site's number counts its element's sites in the structure's order."], "caution": "Some of these results are doubtful; see the notes after them.", "values": {"sites": {"La1": {"Vzz_1e21_V_per_m2": 1.76, "asymmetry": 0.0, "Vzz_axis": "along c", "isotope": "139La", "quadrupole_coupling_size_MHz": 8.77, "highest_NQR_line_MHz": 1.88}, "La2": {"Vzz_1e21_V_per_m2": 0.65, "asymmetry": 0.0, "Vzz_axis": "along c", "isotope": "139La", "quadrupole_coupling_size_MHz": 3.26, "highest_NQR_line_MHz": 0.698}, "Zn1": {"Vzz_1e21_V_per_m2": 4.13, "asymmetry": 0.0, "isotope": "67Zn", "quadrupole_coupling_size_MHz": 12.2, "highest_NQR_line_MHz": 3.66}, "Zn2": {"Vzz_1e21_V_per_m2": 4.4, "asymmetry": 0.0, "isotope": "67Zn", "quadrupole_coupling_size_MHz": 13.0, "highest_NQR_line_MHz": 3.89}, "Si1": {"Vzz_1e21_V_per_m2": -3.54, "asymmetry": 0.0}, "Si2": {"Vzz_1e21_V_per_m2": -0.95, "asymmetry": 0.0}, "Si3": {"Vzz_1e21_V_per_m2": -3.73, "asymmetry": 0.0}, "Si4": {"Vzz_1e21_V_per_m2": -0.75, "asymmetry": 0.0}}}, "structure": {"cell": {"a": 4.189, "c": 17.567}, "sites": [["La", "2g", 0, 0, 0.1265], ["La", "2g", 0, 0, 0.3797], ["Zn", "1c", "1/3", "2/3", 0], ["Zn", "2i", "2/3", "1/3", 0.2511], ["Si", "1d", "1/3", "2/3", 0.5], ["Si", "1e", "2/3", "1/3", 0], ["Si", "1f", "2/3", "1/3", 0.5], ["Si", "2h", "1/3", "2/3", 0.2504]], "relaxed_in": "r²SCAN", "starting_structure": "a calculated one, made by putting other elements into a structure from the Materials Project or the Crystallography Open Database and relaxing it with the learned potential PET-OMat"}, "ground_state": {"method": "r²SCAN", "program": "dft", "energy_above_hull_meV_per_atom": 19, "magnetic_order": "none"}, "notes_on_the_results": {"notes": ["At La2, a coarser mesh of k-points changes the gradient by 6%.", "At Zn1, Zn2, Si1, Si2, Si3 and Si4, a coarser mesh of k-points may change the gradient by up to a quarter, or by 0.04 × 10²¹ V/m² where it is small."]}, "run_times": {"this_property": ["r²SCAN single point with electric field gradients (12 atoms, 900 k-points): 20 s on 16 vCPUs (AMD EPYC).", "r²SCAN single point with electric field gradients (12 atoms, 432 k-points): 29 s on 4 vCPUs (AMD EPYC).", "Together these used 7.3 vCPU-minutes."]}}